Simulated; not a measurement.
{"formula": "MnVAsO6", "space_group": "P-31c", "property": "electric field gradients and quadrupole couplings", "method": {"name": "r²SCAN+U (U = 1.7 eV on Mn and 1 eV on V)", "program": "dft", "known_error": "In our tests on 74 crystals, none a known magnet or with a U, 83 quadrupole couplings lay typically 10% from the measured ones, but small ones can be far off, and in four salts with nearly degenerate d orbitals Fe's Mössbauer splittings were mostly 1.6 to 3 times too large."}, "notes": ["The gradients are for atoms at rest. Vzz is the tensor's principal value of largest size. A coupling is the size of eQVzz/h, for the isotope's tabulated quadrupole moment Q (Stone, IAEA, INDC(NDS)-0833, 2021).", "The gradients are those of the magnetic state, whose order, uneven filling of the orbitals or slight distortion can give a site a gradient or an asymmetry that the structure's symmetry forbids. Where it makes a site's atoms differ, the largest is given. An NQR line leaves out the hyperfine field of that order, which would split it.", "The remaining notes are on the crystal's structure and ground state.", "In our tests on oxides of divalent Mn or Ni, the gap in r²SCAN with a U was mostly too narrow, by up to 1.8 eV.", "r²SCAN+U can choose the wrong magnetic order, or give one to a crystal that really has none."], "caution": "Some of these results are doubtful; see the notes after them.", "values": {"sites": {"Mn": {"Vzz_1e21_V_per_m2": -0.3, "asymmetry": 0.0, "isotope": "55Mn", "quadrupole_coupling_size_MHz": 2.4, "highest_NQR_line_MHz": 0.72}, "V": {"Vzz_1e21_V_per_m2": 2.63, "asymmetry": 0.0, "isotope": "51V", "quadrupole_coupling_size_MHz": 3.31, "highest_NQR_line_MHz": 0.709}, "As": {"Vzz_1e21_V_per_m2": 0.119, "asymmetry": 0.0, "Vzz_axis": "along c", "isotope": "75As", "quadrupole_coupling_size_MHz": 0.898, "highest_NQR_line_MHz": 0.449}, "O": {"Vzz_1e21_V_per_m2": 7.05, "asymmetry": 0.84, "isotope": "17O", "quadrupole_coupling_size_MHz": 4.36, "highest_NQR_line_MHz": 1.18}}}, "structure": {"cell": {"a": 4.869, "c": 9.195}, "sites": [["Mn", "2b", 0, 0, 0], ["V", "2c", "1/3", "2/3", 0.25], ["As", "2d", "2/3", "1/3", 0.25], ["O", "12i", 0.0073, 0.371, 0.6395]], "relaxed_in": "r²SCAN+U (U = 1.7 eV on Mn and 1 eV on V)", "starting_structure": "a calculated one from the Alexandria database"}, "ground_state": {"method": "r²SCAN+U", "program": "dft", "energy_above_hull_meV_per_atom": 67, "magnetic_order": "ferromagnetic", "kind_of_order_is_decided_in_this_method": false}, "notes_on_the_results": {"notes": ["By Löwdin's projections, As's p orbital along the axis of Vzz holds 0.65 electrons, and the two across it 0.66 each on average. These counts move charge from anions to cations, so they compare only between sites with like neighbours, and to about 0.03 electron. In our tests an imbalance of under 0.2 electron followed the gradient poorly.", "Where the asymmetry is near 1, Vzz's sign and axis say little.", "The remaining notes are on the crystal's structure and ground state.", "The magnetic order is undecided, since the lowest states are too close to rank with confidence.", "The gap depends on the order: in r²SCAN+U and on the same k-points, another state, with opposed spins and no net moment, has a gap that is 0.28 eV wider.", "The electrons with a U may settle in several states, and this is the lowest that a search found in this cell."]}, "run_times": {"this_property": ["r²SCAN+U single point with electric field gradients (18 atoms, 256 k-points, spin-polarised): 20 s on 16 vCPUs (AMD EPYC).", "r²SCAN+U single point (18 atoms, 256 k-points, spin-polarised): 20 s on 16 vCPUs (AMD EPYC).", "Together these used 11 vCPU-minutes."]}}